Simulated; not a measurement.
{"formula": "La2OSeF2", "space_group": "R-3m", "property": "Seebeck coefficient against doping and temperature", "of": {"carriers": "holes"}, "method": {"name": "Boltzmann equation at a constant relaxation time, on r²SCAN's bands with spin–orbit coupling", "program": "The DFT code and BoltzTraP2 26.3.1", "known_error": "In our only tests with gaps over 1 eV in r²SCAN, on three oxides and TiCoSb, whose gaps reach 2.2 eV, it fell short of all 14 measured coefficients, typically by a third. Our checks add no k-points between the lines that a note describes, so a value can occasionally be off by several times what they show, above all where many bands cross near an edge, as in a supercell."}, "notes": ["Each mass is that of one parabolic band with as many holes and the same conductivity or Seebeck coefficient.", "While one sign of carrier conducts, the coefficient depends on how the relaxation time changes with energy, and not on its length. The second set of values has scattering in proportion to the density of states, which in doped crystals missed measurements by more, nearly always falling short, and sometimes had the wrong sign.", "Doping only moves the Fermi level in the static crystal's bands, which is crude at 10²¹ per cm³. Phonon drag and polarons are left out, and whether the crystal can be so doped or so heated isn't calculated.", "The remaining notes are on the crystal's structure and ground state.", "The gap in r²SCAN is typically 20 to 30% too narrow, by our tests."], "caution": "Some of these results are doubtful; see the notes after them.", "values": {"net_doping_per_cm3": [1e+18, 1e+19, 1e+20, 1e+21], "seebeck_coefficient_microvolt_per_K": {"300 K": [536, 339, 156, 46], "600 K": [630, 432, 240, 96], "900 K": [692, 494, 300, 136]}, "seebeck_coefficient_with_scattering_by_density_of_states_microvolt_per_K": {"300 K": [499, 301, 109, 7], "600 K": [574, 376, 183, 38], "900 K": [625, 427, 233, 70]}, "seebeck_coefficient_by_axis_microvolt_per_K": {"a": {"300 K": [537, 339, 156, 46], "600 K": [630, 432, 240, 96], "900 K": [692, 494, 300, 136]}, "c": {"300 K": [454, 258, 100, 29], "600 K": [568, 371, 189, 80], "900 K": [664, 467, 282, 186]}}, "conductivity_over_relaxation_time_1e18_per_ohm_m_s": {"300 K": [0.022, 0.22, 2.0, 14], "600 K": [0.018, 0.18, 1.8, 14], "900 K": [0.016, 0.16, 1.5, 13]}, "conductivity_over_relaxation_time_by_axis_1e18_per_ohm_m_s": {"a": {"300 K": [0.032, 0.32, 3.0, 21], "600 K": [0.027, 0.27, 2.6, 21], "900 K": [0.024, 0.24, 2.3, 20]}, "c": {"300 K": [0.00014, 0.0013, 0.0078, 0.028], "600 K": [6.9e-05, 0.00067, 0.0056, 0.028], "900 K": [4.7e-05, 0.00047, 0.0043, 0.03]}}, "fermi_level_below_the_valence_band_top_eV": {"300 K": [-0.1, -0.04, 0.03, 0.21], "600 K": [-0.26, -0.14, -0.01, 0.19], "900 K": [-0.44, -0.26, -0.08, 0.16]}, "conductivity_mass_in_electron_masses": {"300 K": [1.3, 1.3, 1.4, 2.0], "600 K": [1.5, 1.5, 1.6, 2.1], "900 K": [1.8, 1.8, 1.8, 2.2]}, "seebeck_mass_in_electron_masses": {"300 K": [1.4, 1.4, 1.4, 1.5], "600 K": [1.4, 1.4, 1.5, 1.7], "900 K": [1.6, 1.6, 1.6, 1.8]}, "highest_power_factor_over_relaxation_time_1e10_W_per_m_K2_s": {"300 K": 5.0, "600 K": 13, "900 K": 24}, "doping_at_that_power_factor_per_cm3": {"300 K": 1e+20, "600 K": 1e+21, "900 K": 1e+21}, "seebeck_coefficient_at_that_power_factor_microvolt_per_K": {"300 K": 138, "600 K": 96, "900 K": 136}, "with_a_coefficient_of_at_least_100_microvolt_per_K": {"highest_power_factor_over_relaxation_time_1e10_W_per_m_K2_s": {"600 K": 13}, "doping_at_that_power_factor_per_cm3": {"600 K": 4e+20}, "seebeck_coefficient_at_that_power_factor_microvolt_per_K": {"600 K": 139}}, "gap_of_these_bands_eV": 2.95}, "structure": {"cell": {"a": 4.154, "c": 44.643}, "sites": [["La", "6c", 0, 0, 0.1332], ["La", "6c", 0, 0, 0.2934], ["O", "6c", 0, 0, 0.1862], ["Se", "6c", 0, 0, 0.4207], ["F", "6c", 0, 0, 0.0358], ["F", "6c", 0, 0, 0.348]], "relaxed_in": "r²SCAN", "starting_structure": "a calculated one from the Open Quantum Materials Database"}, "ground_state": {"method": "r²SCAN", "program": "dft", "energy_above_hull_meV_per_atom": 16, "magnetic_order": "none"}, "notes_on_the_results": {"notes": ["The bands have a gap of 2.95 eV, against a gap of 3.07 eV without spin–orbit coupling. r²SCAN puts empty f bands too low and filled ones too high, so these results would be unreliable if the narrow f bands of La lay near a band edge, which this calculation doesn't tell.", "The sums count the calculated bands' states within 1.2 eV of the band edges, with BoltzTraP2's limit on the Fermi function's argument (fd._FD_XMAX) set to 60. For the second set, our script finds the mean squared velocity at each energy in bins of 0.005 meV, on up to eight randomly shifted k-meshes.", "BoltzTraP2 interpolated the bands from 572 k-points that symmetry leaves distinct, and misses further points near the edges by about 1 meV. The crystal's lattice planes lie up to 14.9 Å apart, so each k-point near a band edge was put on a line of 16 across the zone, at right angles to those planes. As a check, the sums were repeated with lines of half as many, and with a Fourier series that is smoother from one line to the next, each time with other random shifts. That changes the given tables of Seebeck coefficients and conductivities by 1% or less, with a coefficient's size taken as at least 86 μV/K and at most 500.", "The values without an axis are for grains of all orientations side by side. It can conduct under 5% as well along c as it does at best, so the coefficient there is of little use.", "The highest power factor is sought among the dopings of 10¹⁷ to 10²¹ per cm³ that give the coefficient the carriers' own sign, and leave the Fermi level within 0.5 eV of the gap. At 600 and 900 K it is still rising at one of those limits. At 600 K its coefficient is under 100 μV/K in size, so the carriers' own conduction of heat would leave a poor thermoelectric.", "The remaining notes are on the crystal's structure and ground state.", "The crystal lies 16 meV per atom above another structure of this formula, one from OQMD in space group P6_3/m."]}, "run_times": {"this_property": ["r²SCAN+SOC single point with band energies, 2 runs (12 atoms, 49 k-points): 8 s (bands at 24 k-points) and 22 s (bands at 74 k-points) on 16 vCPUs (AMD EPYC).", "r²SCAN+SOC single point with band energies, 3 runs (12 atoms, 49 k-points, bands at 172 k-points): 26 to 65 s each on 16 vCPUs (Intel Xeon), summing to 2.1 min.", "BoltzTraP2, band interpolation and Boltzmann transport, 3 runs (12 atoms, 18 bands): from 30 s (292 irreducible k-points) to 44 s (572 irreducible k-points) on 4 vCPUs (AMD EPYC), summing to 1.8 min.", "Together these used 50 vCPU-minutes."]}}